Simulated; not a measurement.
{"material": "amorphous Si₀.₅Y₀.₅O₁.₀₇N₀.₄₆ on GaN", "family": "amorphous insulators on GaN and silicon carbide", "design": {"channel": "GaN", "host": "Si", "guest": "Y", "share": 0.5, "nitrogen": 0.3}, "what": "one periodic stack of amorphous Si₀.₅Y₀.₅O₁.₀₇N₀.₄₆ and GaN(0001), with two interfaces", "formula": "Ga120Y23H18N143O55Si23", "method": "Quenched from the melt with the learned potential PET-MAD, and partly relaxed in r²SCAN with the channel's inner planes held. The barriers use this stack's line-up, HSE06 edges for the channel, and dielectric-dependent PBE0 edges for the vibrating glass. The channel is two mirrored halves, whose backs are capped with hydrogen and face each other across a gap.", "check_against_measurements": {"summary": "Barriers for holes were compared with 18 photoemission values from three groups, mostly of simple oxides on GaN. A change of insulator within one group's values was 0.63 eV off, against 1.03 eV for predicting no change, but among the metal oxides alone it was hardly better than predicting no change. Barriers for electrons failed the same check (1.6 eV off, no better than no change), and oxynitrides, the interface's own dipole and the other properties are unchecked.", "properties": {"barrier for holes": {"bar": "missed, with an error in a change of 0.63 eV, where 0.5 was allowed and predicting no change gives 1.03", "least_change_taken_as_resolved": "0.65 eV"}}, "failed": {"barrier for electrons": "an error in a change of 1.63 eV, against a bar of 0.50 and 1.60 for predicting no change"}}, "known_limit": "Against 12 measured cases on GaN and SiC, ten of this method's conduction edges were within about 0.8 eV, as often high as low. MgO's was about 3 eV too low, and that of an oxide of Al and Ti 1.5 eV too high. So a change in the barrier for electrons between insulators was no better than predicting none.", "caveats": ["By our own rule, a cell is partly crystallised if its cations' strongest Bragg peak is over half a perfect crystal's. Glassy ones have 0.15 to 0.4 of it, and some lie between.", "The hybrid's gaps of these glasses can miss those of real films by about 2 eV either way. Silica's is 9.9 eV against a measured 8.9 (Afanas'ev and Stesmans, 2000), and MgO's barriers on GaN are 2.3 eV for holes and 0.1 for electrons, against a measured 1.2 and 2.8 (Supardan and colleagues, 2019)."], "against_photoemission": "This very pair wasn't compared. In the check's SiO₂ on GaN, the barrier for holes is within 0.1 eV of the median of 2 series of measurements (whose values span 1.2 eV). Nitrogen moves the valence edge, and this design may miss by another amount.", "quench_ps": 13.8, "partly_crystallised": false, "strongest_bragg_peak_of_the_cations": 0.247, "barriers_ev": {"electrons": 1.575, "holes": 0.578}, "r2scan_gap_at_one_k_point_ev": 0.824, "largest_force_left_ev_angstrom": 0.063, "structure_from_learned_potential": {"lattice_angstrom": [[9.567, 5.524, 0.0], [-9.567, 5.524, 0.0], [0.0, 0.0, 46.83]], "sites_fractional": [["Ga", 0.0029, 0.5019, 0.5984], ["Ga", 0.1702, 0.8351, 0.5926], ["Ga", 0.0122, 0.0059, 0.6038], ["Ga", 0.1726, 0.3333, 0.6002], ["Ga", 0.3398, 0.6711, 0.6037], ["Ga", 0.3436, 0.1732, 0.5972], ["Ga", 0.5039, 0.504, 0.5937], ["Ga", 0.6676, 0.8366, 0.5994], ["Ga", 0.5023, 0.0021, 0.6007], ["Ga", 0.6738, 0.3352, 0.5955], ["Ga", 0.8348, 0.6645, 0.6028], ["Ga", 0.8357, 0.1674, 0.6021], ["N", 0.1725, 0.6682, 0.5861], ["N", 0.3366, 0.0022, 0.5849], ["N", 0.1717, 0.1681, 0.5852], ["N", 0.3328, 0.5037, 0.5859], ["N", 0.501, 0.8342, 0.5853], ["N", 0.5069, 0.3365, 0.5822], ["N", 0.676, 0.6741, 0.5854], ["N", 0.8416, 0.0022, 0.5881], ["N", 0.6709, 0.1652, 0.5851], ["N", 0.8402, 0.506, 0.5842], ["N", 0.0008, 0.8341, 0.5872], ["N", 0.0044, 0.334, 0.5869], ["Ga", 0.168, 0.6652, 0.5435], ["Ga", 0.3358, 0.0018, 0.5429], ["Ga", 0.1665, 0.1665, 0.544], ["Ga", 0.3317, 0.5006, 0.544], ["Ga", 0.4997, 0.8329, 0.5443], ["Ga", 0.5007, 0.3332, 0.5419], ["Ga", 0.6695, 0.6692, 0.5437], ["Ga", 0.8349, 0.0007, 0.5453], ["Ga", 0.6674, 0.1655, 0.5438], ["Ga", 0.8343, 0.5017, 0.5433], ["Ga", 0.9977, 0.8336, 0.5442], ["Ga", 0.0, 0.3324, 0.5446], ["N", 0.0, 0.5, 0.53], ["N", 0.1667, 0.8333, 0.53], ["N", 0.0, 0.0, 0.53], ["N", 0.1667, 0.3333, 0.53], ["N", 0.3333, 0.6667, 0.53], ["N", 0.3333, 0.1667, 0.53], ["N", 0.5, 0.5, 0.53], ["N", 0.6667, 0.8333, 0.53], ["N", 0.5, 0.0, 0.53], ["N", 0.6667, 0.3333, 0.53], ["N", 0.8333, 0.6667, 0.53], ["N", 0.8333, 0.1667, 0.53], ["Ga", 0.0, 0.5, 0.4882], ["Ga", 0.1667, 0.8333, 0.4882], ["Ga", 0.0, 0.0, 0.4882], ["Ga", 0.1667, 0.3333, 0.4882], ["Ga", 0.3333, 0.6667, 0.4882], ["Ga", 0.3333, 0.1667, 0.4882], ["Ga", 0.5, 0.5, 0.4882], ["Ga", 0.6667, 0.8333, 0.4882], ["Ga", 0.5, 0.0, 0.4882], ["Ga", 0.6667, 0.3333, 0.4882], ["Ga", 0.8333, 0.6667, 0.4882], ["Ga", 0.8333, 0.1667, 0.4882], ["N", 0.1667, 0.6667, 0.4745], ["N", 0.3333, 1.0, 0.4745], ["N", 0.1667, 0.1667, 0.4745], ["N", 0.3333, 0.5, 0.4745], ["N", 0.5, 0.8333, 0.4745], ["N", 0.5, 0.3333, 0.4745], ["N", 0.6667, 0.6667, 0.4745], ["N", 0.8333, 1.0, 0.4745], ["N", 0.6667, 0.1667, 0.4745], ["N", 0.8333, 0.5, 0.4745], ["N", 0.0, 0.8333, 0.4745], ["N", 1.0, 0.3333, 0.4745], ["Ga", 0.1667, 0.6667, 0.4328], ["Ga", 0.3333, 1.0, 0.4328], ["Ga", 0.1667, 0.1667, 0.4328], ["Ga", 0.3333, 0.5, 0.4328], ["Ga", 0.5, 0.8333, 0.4328], ["Ga", 0.5, 0.3333, 0.4328], ["Ga", 0.6667, 0.6667, 0.4328], ["Ga", 0.8333, 1.0, 0.4328], ["Ga", 0.6667, 0.1667, 0.4328], ["Ga", 0.8333, 0.5, 0.4328], ["Ga", 0.0, 0.8333, 0.4328], ["Ga", 1.0, 0.3333, 0.4328], ["N", 0.0, 0.5, 0.4191], ["N", 0.1667, 0.8333, 0.4191], ["N", 0.0, 0.0, 0.4191], ["N", 0.1667, 0.3333, 0.4191], ["N", 0.3333, 0.6667, 0.4191], ["N", 0.3333, 0.1667, 0.4191], ["N", 0.5, 0.5, 0.4191], ["N", 0.6667, 0.8333, 0.4191], ["N", 0.5, 0.0, 0.4191], ["N", 0.6667, 0.3333, 0.4191], ["N", 0.8333, 0.6667, 0.4191], ["N", 0.8333, 0.1667, 0.4191], ["Ga", 0.0, 0.5, 0.3773], ["Ga", 0.1667, 0.8333, 0.3773], ["Ga", 0.0, 0.0, 0.3773], ["Ga", 0.1667, 0.3333, 0.3773], ["Ga", 0.3333, 0.6667, 0.3773], ["Ga", 0.3333, 0.1667, 0.3773], ["Ga", 0.5, 0.5, 0.3773], ["Ga", 0.6667, 0.8333, 0.3773], ["Ga", 0.5, 0.0, 0.3773], ["Ga", 0.6667, 0.3333, 0.3773], ["Ga", 0.8333, 0.6667, 0.3773], ["Ga", 0.8333, 0.1667, 0.3773], ["N", 0.1667, 0.6667, 0.3636], ["N", 0.3333, 1.0, 0.3636], ["N", 0.1667, 0.1667, 0.3636], ["N", 0.3333, 0.5, 0.3636], ["N", 0.5, 0.8333, 0.3636], ["N", 0.5, 0.3333, 0.3636], ["N", 0.6667, 0.6667, 0.3636], ["N", 0.8333, 1.0, 0.3636], ["N", 0.6667, 0.1667, 0.3636], ["N", 0.8333, 0.5, 0.3636], ["N", 0.0, 0.8333, 0.3636], ["N", 1.0, 0.3333, 0.3636], ["H", 0.3333, 1.0, 0.3418], ["H", 0.1667, 0.1667, 0.3418], ["H", 0.3333, 0.5, 0.3418], ["H", 0.5, 0.8333, 0.3418], ["H", 0.6667, 0.6667, 0.3418], ["H", 0.6667, 0.1667, 0.3418], ["H", 0.8333, 0.5, 0.3418], ["H", 0.0, 0.8333, 0.3418], ["H", 1.0, 0.3333, 0.3418], ["Ga", 0.0001, 0.5024, 0.9974], ["Ga", 0.1633, 0.8319, 0.0031], ["Ga", 0.9916, 0.9969, 0.9963], ["Ga", 0.1664, 0.3363, 0.9991], ["Ga", 0.3316, 0.6664, 0.0029], ["Ga", 0.3331, 0.1698, 0.9994], ["Ga", 0.4972, 0.497, 0.0014], ["Ga", 0.6606, 0.8366, 0.0015], ["Ga", 0.4932, 0.9955, 0.9984], ["Ga", 0.6696, 0.3335, 0.9987], ["Ga", 0.8289, 0.6643, 0.0085], ["Ga", 0.8325, 0.1655, 0.0004], ["N", 0.1634, 0.6655, 0.0141], ["N", 0.3317, 0.0016, 0.014], ["N", 0.1612, 0.1652, 0.0116], ["N", 0.3309, 0.4975, 0.0148], ["N", 0.4929, 0.8346, 0.0152], ["N", 0.5014, 0.3331, 0.0138], ["N", 0.6621, 0.6668, 0.014], ["N", 0.8343, 0.0008, 0.0147], ["N", 0.6617, 0.161, 0.0125], ["N", 0.8348, 0.5003, 0.0147], ["N", 0.9956, 0.8348, 0.0139], ["N", 0.9999, 0.3355, 0.0127], ["Ga", 0.1656, 0.6656, 0.0557], ["Ga", 0.3348, 0.0012, 0.0555], ["Ga", 0.1656, 0.1664, 0.0543], ["Ga", 0.3324, 0.4989, 0.0561], ["Ga", 0.4991, 0.8345, 0.0561], ["Ga", 0.5004, 0.3327, 0.0553], ["Ga", 0.6642, 0.6668, 0.0566], ["Ga", 0.8346, 0.0008, 0.0555], ["Ga", 0.6657, 0.165, 0.0547], ["Ga", 0.8338, 0.4976, 0.0563], ["Ga", 0.0011, 0.8362, 0.0564], ["Ga", 0.0004, 0.3337, 0.0548], ["N", 0.0, 0.5, 0.0691], ["N", 0.1667, 0.8333, 0.0691], ["N", 0.0, 0.0, 0.0691], ["N", 0.1667, 0.3333, 0.0691], ["N", 0.3333, 0.6667, 0.0691], ["N", 0.3333, 0.1667, 0.0691], ["N", 0.5, 0.5, 0.0691], ["N", 0.6667, 0.8333, 0.0691], ["N", 0.5, 0.0, 0.0691], ["N", 0.6667, 0.3333, 0.0691], ["N", 0.8333, 0.6667, 0.0691], ["N", 0.8333, 0.1667, 0.0691], ["Ga", 0.0, 0.5, 0.1109], ["Ga", 0.1667, 0.8333, 0.1109], ["Ga", 0.0, 0.0, 0.1109], ["Ga", 0.1667, 0.3333, 0.1109], ["Ga", 0.3333, 0.6667, 0.1109], ["Ga", 0.3333, 0.1667, 0.1109], ["Ga", 0.5, 0.5, 0.1109], ["Ga", 0.6667, 0.8333, 0.1109], ["Ga", 0.5, 0.0, 0.1109], ["Ga", 0.6667, 0.3333, 0.1109], ["Ga", 0.8333, 0.6667, 0.1109], ["Ga", 0.8333, 0.1667, 0.1109], ["N", 0.1667, 0.6667, 0.1246], ["N", 0.3333, 1.0, 0.1246], ["N", 0.1667, 0.1667, 0.1246], ["N", 0.3333, 0.5, 0.1246], ["N", 0.5, 0.8333, 0.1246], ["N", 0.5, 0.3333, 0.1246], ["N", 0.6667, 0.6667, 0.1246], ["N", 0.8333, 1.0, 0.1246], ["N", 0.6667, 0.1667, 0.1246], ["N", 0.8333, 0.5, 0.1246], ["N", 0.0, 0.8333, 0.1246], ["N", 1.0, 0.3333, 0.1246], ["Ga", 0.1667, 0.6667, 0.1664], ["Ga", 0.3333, 1.0, 0.1664], ["Ga", 0.1667, 0.1667, 0.1664], ["Ga", 0.3333, 0.5, 0.1664], ["Ga", 0.5, 0.8333, 0.1664], ["Ga", 0.5, 0.3333, 0.1664], ["Ga", 0.6667, 0.6667, 0.1664], ["Ga", 0.8333, 1.0, 0.1664], ["Ga", 0.6667, 0.1667, 0.1664], ["Ga", 0.8333, 0.5, 0.1664], ["Ga", 0.0, 0.8333, 0.1664], ["Ga", 1.0, 0.3333, 0.1664], ["N", 0.0, 0.5, 0.18], ["N", 0.1667, 0.8333, 0.18], ["N", 0.0, 0.0, 0.18], ["N", 0.1667, 0.3333, 0.18], ["N", 0.3333, 0.6667, 0.18], ["N", 0.3333, 0.1667, 0.18], ["N", 0.5, 0.5, 0.18], ["N", 0.6667, 0.8333, 0.18], ["N", 0.5, 0.0, 0.18], ["N", 0.6667, 0.3333, 0.18], ["N", 0.8333, 0.6667, 0.18], ["N", 0.8333, 0.1667, 0.18], ["Ga", 0.0, 0.5, 0.2218], ["Ga", 0.1667, 0.8333, 0.2218], ["Ga", 0.0, 0.0, 0.2218], ["Ga", 0.1667, 0.3333, 0.2218], ["Ga", 0.3333, 0.6667, 0.2218], ["Ga", 0.3333, 0.1667, 0.2218], ["Ga", 0.5, 0.5, 0.2218], ["Ga", 0.6667, 0.8333, 0.2218], ["Ga", 0.5, 0.0, 0.2218], ["Ga", 0.6667, 0.3333, 0.2218], ["Ga", 0.8333, 0.6667, 0.2218], ["Ga", 0.8333, 0.1667, 0.2218], ["N", 0.1667, 0.6667, 0.2355], ["N", 0.3333, 1.0, 0.2355], ["N", 0.1667, 0.1667, 0.2355], ["N", 0.3333, 0.5, 0.2355], ["N", 0.5, 0.8333, 0.2355], ["N", 0.5, 0.3333, 0.2355], ["N", 0.6667, 0.6667, 0.2355], ["N", 0.8333, 1.0, 0.2355], ["N", 0.6667, 0.1667, 0.2355], ["N", 0.8333, 0.5, 0.2355], ["N", 0.0, 0.8333, 0.2355], ["N", 1.0, 0.3333, 0.2355], ["H", 0.3333, 1.0, 0.2573], ["H", 0.1667, 0.1667, 0.2573], ["H", 0.3333, 0.5, 0.2573], ["H", 0.5, 0.8333, 0.2573], ["H", 0.6667, 0.6667, 0.2573], ["H", 0.6667, 0.1667, 0.2573], ["H", 0.8333, 0.5, 0.2573], ["H", 0.0, 0.8333, 0.2573], ["H", 1.0, 0.3333, 0.2573], ["Si", 0.8829, 0.3496, 0.7073], ["Y", 0.6018, 0.7178, 0.778], ["O", 0.5621, 0.5505, 0.8105], ["N", 0.7841, 0.9054, 0.8082], ["Si", 0.6916, 0.94, 0.8328], ["Si", 0.8599, 0.9975, 0.778], ["O", 0.6523, 0.2288, 0.7883], ["O", 0.0053, 0.506, 0.9592], ["N", 0.5004, 0.9923, 0.6403], ["O", 0.5634, 0.4144, 0.6777], ["Y", 0.7312, 0.4869, 0.8728], ["N", 0.24, 0.2024, 0.6871], ["N", 0.3282, 0.1559, 0.9589], ["O", 0.8453, 0.3835, 0.741], ["O", 0.8658, 0.6353, 0.7309], ["O", 0.1749, 0.7076, 0.8895], ["Y", 0.1653, 0.5934, 0.6743], ["N", 0.7406, 0.9843, 0.9149], ["O", 0.7937, 0.9554, 0.8605], ["Y", 0.993, 0.2003, 0.6727], ["O", 0.1343, 0.9511, 0.7195], ["N", 0.3014, 0.6752, 0.7259], ["O", 0.8357, 0.1718, 0.6416], ["O", 0.4408, 0.5494, 0.697], ["Si", 0.1417, 0.1234, 0.8077], ["Y", 0.6586, 0.1737, 0.6671], ["O", 0.2432, 0.2086, 0.7415], ["Y", 0.1295, 0.3225, 0.862], ["Y", 0.8572, 0.3447, 0.9337], ["Y", 0.5541, 0.1268, 0.8654], ["Si", 0.7968, 0.4998, 0.7511], ["O", 0.2847, 0.3249, 0.8951], ["O", 0.4043, 0.1146, 0.8296], ["Si", 0.5669, 0.6313, 0.8402], ["O", 0.2074, 0.3687, 0.9573], ["Si", 0.2925, 0.9931, 0.9492], ["N", 0.5347, 0.7703, 0.8357], ["Si", 0.1483, 0.1063, 0.7151], ["O", 0.1558, 0.8534, 0.9638], ["N", 0.1296, 0.9583, 0.8064], ["N", 0.8318, 0.4269, 0.6839], ["N", 0.3489, 0.69, 0.6441], ["O", 0.8693, 0.5694, 0.7825], ["Y", 0.0011, 0.8086, 0.9276], ["Y", 0.3549, 0.9288, 0.7012], ["O", 0.0715, 0.1212, 0.8392], ["N", 0.2883, 0.276, 0.8015], ["O", 0.6225, 0.4087, 0.7537], ["O", 0.4194, 0.9247, 0.8875], ["Si", 0.2209, 0.1794, 0.6512], ["O", 0.1906, 0.9284, 0.861], ["O", 0.6787, 0.3306, 0.8374], ["O", 0.1599, 0.7806, 0.6797], ["N", 0.4119, 0.7444, 0.7843], ["O", 0.1767, 0.3031, 0.6402], ["Si", 0.8343, 0.4897, 0.6515], ["Si", 0.5271, 0.3587, 0.6451], ["O", 0.6305, 0.8216, 0.6392], ["Si", 0.499, 0.8463, 0.6515], ["O", 0.4343, 0.5157, 0.8594], ["O", 0.0475, 0.3909, 0.7008], ["N", 0.6975, 0.3449, 0.9601], ["Si", 0.4253, 0.6265, 0.7248], ["Si", 0.3537, 0.5214, 0.9489], ["Y", 0.515, 0.3264, 0.8007], ["O", 0.7188, 0.6715, 0.854], ["O", 0.567, 0.4793, 0.901], ["Si", 0.3212, 0.7686, 0.7573], ["O", 0.9921, 0.0848, 0.7132], ["Y", 0.6275, 0.649, 0.667], ["N", 0.7861, 0.1695, 0.7054], ["Si", 0.3678, 0.7241, 0.8191], ["Si", 0.8627, 0.002, 0.8923], ["O", 0.5191, 0.4931, 0.6323], ["Si", 0.0235, 0.574, 0.8818], ["Y", 0.0362, 0.5703, 0.8087], ["O", 0.5372, 0.8879, 0.6862], ["O", 0.0208, 0.4278, 0.8839], ["Y", 0.1533, 0.1702, 0.9306], ["N", 0.837, 0.6458, 0.6442], ["O", 0.6521, 0.2862, 0.8987], ["O", 0.855, 0.1602, 0.9604], ["O", 0.427, 0.968, 0.9558], ["N", 0.3751, 0.2093, 0.6371], ["N", 0.9562, 0.9782, 0.9545], ["N", 0.0665, 0.026, 0.6436], ["Si", 0.4252, 0.4841, 0.8939], ["O", 0.9132, 0.3426, 0.8144], ["O", 0.2116, 0.9805, 0.9186], ["Y", 0.448, 0.3458, 0.7153], ["O", 0.5055, 0.1549, 0.7081], ["O", 0.5808, 0.7548, 0.734], ["O", 0.9316, 0.8963, 0.8933], ["O", 0.4082, 0.5087, 0.7505], ["O", 0.0235, 0.1245, 0.7839], ["O", 0.9122, 0.5803, 0.9049], ["Y", 0.9375, 0.8771, 0.8442], ["Y", 0.9916, 0.8314, 0.6725], ["N", 0.6835, 0.0883, 0.8341], ["N", 0.6533, 0.8724, 0.9639], ["Y", 0.7562, 0.946, 0.7153], ["O", 0.8571, 0.8745, 0.758], ["O", 0.1642, 0.7266, 0.7709], ["N", 0.3975, 0.5877, 0.9155], ["O", 0.8023, 0.819, 0.6882], ["O", 0.9639, 0.6019, 0.8517], ["O", 0.763, 0.046, 0.7614], ["Y", 0.5008, 0.8306, 0.9293], ["Si", 0.7444, 0.2451, 0.8166], ["O", 0.2327, 0.5641, 0.8257], ["Y", 0.0184, 0.8053, 0.7559], ["Y", 0.5329, 0.3274, 0.9361], ["Si", 0.8032, 0.9943, 0.949], ["O", 0.4095, 0.936, 0.7474], ["O", 0.0022, 0.1594, 0.8946], ["Y", 0.2096, 0.3481, 0.767], ["Y", 0.6357, 0.1468, 0.7444], ["Si", 0.2607, 0.9643, 0.827], ["N", 0.2994, 0.8269, 0.8332], ["Si", 0.2742, 0.8421, 0.8699], ["N", 0.676, 0.353, 0.6357], ["O", 0.3532, 0.6544, 0.9642], ["O", 0.9865, 0.5078, 0.638], ["O", 0.4758, 0.4875, 0.9615]]}, "structure_after_r2scan": {"lattice_angstrom": [[9.567, 5.524, 0.0], [-9.567, 5.524, 0.0], [0.0, 0.0, 46.83]], "sites_fractional": [["Ga", 0.0021, 0.501, 0.5982], ["Ga", 0.1703, 0.8351, 0.5931], ["Ga", 0.0121, 0.0048, 0.6033], ["Ga", 0.1717, 0.3317, 0.6001], ["Ga", 0.3391, 0.6703, 0.6034], ["Ga", 0.3435, 0.1729, 0.5972], ["Ga", 0.5038, 0.5034, 0.594], ["Ga", 0.6669, 0.8355, 0.5993], ["Ga", 0.5025, 0.001, 0.6005], ["Ga", 0.6732, 0.3346, 0.5957], ["Ga", 0.8345, 0.6635, 0.6028], ["Ga", 0.8355, 0.1668, 0.6021], ["N", 0.1717, 0.6677, 0.5861], ["N", 0.3367, 0.0021, 0.5849], ["N", 0.1719, 0.1678, 0.585], ["N", 0.3327, 0.5023, 0.586], ["N", 0.5007, 0.8332, 0.5851], ["N", 0.507, 0.3364, 0.5823], ["N", 0.6754, 0.6732, 0.5855], ["N", 0.8409, 0.0015, 0.5881], ["N", 0.6712, 0.1652, 0.5851], ["N", 0.8395, 0.5049, 0.5842], ["N", 0.0004, 0.833, 0.587], ["N", 0.0042, 0.3334, 0.5869], ["Ga", 0.168, 0.6654, 0.5437], ["Ga", 0.3356, 0.0017, 0.5431], ["Ga", 0.1666, 0.1666, 0.544], ["Ga", 0.3317, 0.5004, 0.5442], ["Ga", 0.4997, 0.8329, 0.5443], ["Ga", 0.5008, 0.3333, 0.5421], ["Ga", 0.6695, 0.6691, 0.5439], ["Ga", 0.8347, 0.0007, 0.5454], ["Ga", 0.6675, 0.1656, 0.5439], ["Ga", 0.8342, 0.5016, 0.5434], ["Ga", 0.9977, 0.8334, 0.5443], ["Ga", 0.0, 0.3322, 0.5446], ["N", 0.0, 0.5, 0.53], ["N", 0.1667, 0.8333, 0.53], ["N", 0.0, 0.0, 0.53], ["N", 0.1667, 0.3333, 0.53], ["N", 0.3333, 0.6667, 0.53], ["N", 0.3333, 0.1667, 0.53], ["N", 0.5, 0.5, 0.53], ["N", 0.6667, 0.8333, 0.53], ["N", 0.5, 0.0, 0.53], ["N", 0.6667, 0.3333, 0.53], ["N", 0.8333, 0.6667, 0.53], ["N", 0.8333, 0.1667, 0.53], ["Ga", 0.0, 0.5, 0.4882], ["Ga", 0.1667, 0.8333, 0.4882], ["Ga", 0.0, 0.0, 0.4882], ["Ga", 0.1667, 0.3333, 0.4882], ["Ga", 0.3333, 0.6667, 0.4882], ["Ga", 0.3333, 0.1667, 0.4882], ["Ga", 0.5, 0.5, 0.4882], ["Ga", 0.6667, 0.8333, 0.4882], ["Ga", 0.5, 0.0, 0.4882], ["Ga", 0.6667, 0.3333, 0.4882], ["Ga", 0.8333, 0.6667, 0.4882], ["Ga", 0.8333, 0.1667, 0.4882], ["N", 0.1667, 0.6667, 0.4745], ["N", 0.3333, 1.0, 0.4745], ["N", 0.1667, 0.1667, 0.4745], ["N", 0.3333, 0.5, 0.4745], ["N", 0.5, 0.8333, 0.4745], ["N", 0.5, 0.3333, 0.4745], ["N", 0.6667, 0.6667, 0.4745], ["N", 0.8333, 1.0, 0.4745], ["N", 0.6667, 0.1667, 0.4745], ["N", 0.8333, 0.5, 0.4745], ["N", 0.0, 0.8333, 0.4745], ["N", 1.0, 0.3333, 0.4745], ["Ga", 0.1667, 0.6667, 0.4328], ["Ga", 0.3333, 1.0, 0.4328], ["Ga", 0.1667, 0.1667, 0.4328], ["Ga", 0.3333, 0.5, 0.4328], ["Ga", 0.5, 0.8333, 0.4328], ["Ga", 0.5, 0.3333, 0.4328], ["Ga", 0.6667, 0.6667, 0.4328], ["Ga", 0.8333, 1.0, 0.4328], ["Ga", 0.6667, 0.1667, 0.4328], ["Ga", 0.8333, 0.5, 0.4328], ["Ga", 0.0, 0.8333, 0.4328], ["Ga", 1.0, 0.3333, 0.4328], ["N", 0.0, 0.5, 0.4191], ["N", 0.1667, 0.8333, 0.4191], ["N", 0.0, 0.0, 0.4191], ["N", 0.1667, 0.3333, 0.4191], ["N", 0.3333, 0.6667, 0.4191], ["N", 0.3333, 0.1667, 0.4191], ["N", 0.5, 0.5, 0.4191], ["N", 0.6667, 0.8333, 0.4191], ["N", 0.5, 0.0, 0.4191], ["N", 0.6667, 0.3333, 0.4191], ["N", 0.8333, 0.6667, 0.4191], ["N", 0.8333, 0.1667, 0.4191], ["Ga", 0.0, 0.5, 0.3773], ["Ga", 0.1667, 0.8333, 0.3773], ["Ga", 0.0, 0.0, 0.3773], ["Ga", 0.1667, 0.3333, 0.3773], ["Ga", 0.3333, 0.6667, 0.3773], ["Ga", 0.3333, 0.1667, 0.3773], ["Ga", 0.5, 0.5, 0.3773], ["Ga", 0.6667, 0.8333, 0.3773], ["Ga", 0.5, 0.0, 0.3773], ["Ga", 0.6667, 0.3333, 0.3773], ["Ga", 0.8333, 0.6667, 0.3773], ["Ga", 0.8333, 0.1667, 0.3773], ["N", 0.1667, 0.6667, 0.3636], ["N", 0.3333, 1.0, 0.3636], ["N", 0.1667, 0.1667, 0.3636], ["N", 0.3333, 0.5, 0.3636], ["N", 0.5, 0.8333, 0.3636], ["N", 0.5, 0.3333, 0.3636], ["N", 0.6667, 0.6667, 0.3636], ["N", 0.8333, 1.0, 0.3636], ["N", 0.6667, 0.1667, 0.3636], ["N", 0.8333, 0.5, 0.3636], ["N", 0.0, 0.8333, 0.3636], ["N", 1.0, 0.3333, 0.3636], ["H", 0.3333, 1.0, 0.3418], ["H", 0.1667, 0.1667, 0.3418], ["H", 0.3333, 0.5, 0.3418], ["H", 0.5, 0.8333, 0.3418], ["H", 0.6667, 0.6667, 0.3418], ["H", 0.6667, 0.1667, 0.3418], ["H", 0.8333, 0.5, 0.3418], ["H", 0.0, 0.8333, 0.3418], ["H", 1.0, 0.3333, 0.3418], ["Ga", 0.9998, 0.5009, 0.9973], ["Ga", 0.1628, 0.8314, 0.0028], ["Ga", 0.9903, 0.9966, 0.996], ["Ga", 0.1663, 0.3359, 0.9988], ["Ga", 0.3313, 0.666, 0.0026], ["Ga", 0.3326, 0.1689, 0.9992], ["Ga", 0.4968, 0.4964, 0.0011], ["Ga", 0.6599, 0.836, 0.0011], ["Ga", 0.4926, 0.9949, 0.9979], ["Ga", 0.6695, 0.3335, 0.9983], ["Ga", 0.829, 0.6634, 0.0081], ["Ga", 0.8322, 0.1653, 0.0002], ["N", 0.1633, 0.6652, 0.0139], ["N", 0.3313, 0.0007, 0.0139], ["N", 0.1608, 0.1648, 0.0116], ["N", 0.3308, 0.4972, 0.0147], ["N", 0.4924, 0.8342, 0.0151], ["N", 0.5009, 0.3326, 0.0137], ["N", 0.662, 0.6661, 0.0138], ["N", 0.8333, 0.0003, 0.0146], ["N", 0.6615, 0.1609, 0.0123], ["N", 0.835, 0.4997, 0.0146], ["N", 0.9954, 0.8347, 0.0137], ["N", 1.0, 0.3343, 0.0128], ["Ga", 0.1657, 0.6656, 0.0555], ["Ga", 0.3349, 0.0012, 0.0553], ["Ga", 0.1654, 0.1664, 0.0541], ["Ga", 0.3323, 0.4988, 0.0559], ["Ga", 0.4989, 0.8346, 0.0559], ["Ga", 0.5003, 0.3327, 0.0551], ["Ga", 0.6641, 0.6668, 0.0563], ["Ga", 0.8346, 0.0009, 0.0553], ["Ga", 0.6654, 0.1649, 0.0545], ["Ga", 0.8338, 0.4976, 0.0561], ["Ga", 0.0009, 0.8362, 0.0561], ["Ga", 0.0005, 0.3335, 0.0547], ["N", 0.0, 0.5, 0.0691], ["N", 0.1667, 0.8333, 0.0691], ["N", 0.0, 0.0, 0.0691], ["N", 0.1667, 0.3333, 0.0691], ["N", 0.3333, 0.6667, 0.0691], ["N", 0.3333, 0.1667, 0.0691], ["N", 0.5, 0.5, 0.0691], ["N", 0.6667, 0.8333, 0.0691], ["N", 0.5, 0.0, 0.0691], ["N", 0.6667, 0.3333, 0.0691], ["N", 0.8333, 0.6667, 0.0691], ["N", 0.8333, 0.1667, 0.0691], ["Ga", 0.0, 0.5, 0.1109], ["Ga", 0.1667, 0.8333, 0.1109], ["Ga", 0.0, 0.0, 0.1109], ["Ga", 0.1667, 0.3333, 0.1109], ["Ga", 0.3333, 0.6667, 0.1109], ["Ga", 0.3333, 0.1667, 0.1109], ["Ga", 0.5, 0.5, 0.1109], ["Ga", 0.6667, 0.8333, 0.1109], ["Ga", 0.5, 0.0, 0.1109], ["Ga", 0.6667, 0.3333, 0.1109], ["Ga", 0.8333, 0.6667, 0.1109], ["Ga", 0.8333, 0.1667, 0.1109], ["N", 0.1667, 0.6667, 0.1246], ["N", 0.3333, 1.0, 0.1246], ["N", 0.1667, 0.1667, 0.1246], ["N", 0.3333, 0.5, 0.1246], ["N", 0.5, 0.8333, 0.1246], ["N", 0.5, 0.3333, 0.1246], ["N", 0.6667, 0.6667, 0.1246], ["N", 0.8333, 1.0, 0.1246], ["N", 0.6667, 0.1667, 0.1246], ["N", 0.8333, 0.5, 0.1246], ["N", 0.0, 0.8333, 0.1246], ["N", 1.0, 0.3333, 0.1246], ["Ga", 0.1667, 0.6667, 0.1664], ["Ga", 0.3333, 1.0, 0.1664], ["Ga", 0.1667, 0.1667, 0.1664], ["Ga", 0.3333, 0.5, 0.1664], ["Ga", 0.5, 0.8333, 0.1664], ["Ga", 0.5, 0.3333, 0.1664], ["Ga", 0.6667, 0.6667, 0.1664], ["Ga", 0.8333, 1.0, 0.1664], ["Ga", 0.6667, 0.1667, 0.1664], ["Ga", 0.8333, 0.5, 0.1664], ["Ga", 0.0, 0.8333, 0.1664], ["Ga", 1.0, 0.3333, 0.1664], ["N", 0.0, 0.5, 0.18], ["N", 0.1667, 0.8333, 0.18], ["N", 0.0, 0.0, 0.18], ["N", 0.1667, 0.3333, 0.18], ["N", 0.3333, 0.6667, 0.18], ["N", 0.3333, 0.1667, 0.18], ["N", 0.5, 0.5, 0.18], ["N", 0.6667, 0.8333, 0.18], ["N", 0.5, 0.0, 0.18], ["N", 0.6667, 0.3333, 0.18], ["N", 0.8333, 0.6667, 0.18], ["N", 0.8333, 0.1667, 0.18], ["Ga", 0.0, 0.5, 0.2218], ["Ga", 0.1667, 0.8333, 0.2218], ["Ga", 0.0, 0.0, 0.2218], ["Ga", 0.1667, 0.3333, 0.2218], ["Ga", 0.3333, 0.6667, 0.2218], ["Ga", 0.3333, 0.1667, 0.2218], ["Ga", 0.5, 0.5, 0.2218], ["Ga", 0.6667, 0.8333, 0.2218], ["Ga", 0.5, 0.0, 0.2218], ["Ga", 0.6667, 0.3333, 0.2218], ["Ga", 0.8333, 0.6667, 0.2218], ["Ga", 0.8333, 0.1667, 0.2218], ["N", 0.1667, 0.6667, 0.2355], ["N", 0.3333, 1.0, 0.2355], ["N", 0.1667, 0.1667, 0.2355], ["N", 0.3333, 0.5, 0.2355], ["N", 0.5, 0.8333, 0.2355], ["N", 0.5, 0.3333, 0.2355], ["N", 0.6667, 0.6667, 0.2355], ["N", 0.8333, 1.0, 0.2355], ["N", 0.6667, 0.1667, 0.2355], ["N", 0.8333, 0.5, 0.2355], ["N", 0.0, 0.8333, 0.2355], ["N", 1.0, 0.3333, 0.2355], ["H", 0.3333, 1.0, 0.2573], ["H", 0.1667, 0.1667, 0.2573], ["H", 0.3333, 0.5, 0.2573], ["H", 0.5, 0.8333, 0.2573], ["H", 0.6667, 0.6667, 0.2573], ["H", 0.6667, 0.1667, 0.2573], ["H", 0.8333, 0.5, 0.2573], ["H", 0.0, 0.8333, 0.2573], ["H", 1.0, 0.3333, 0.2573], ["Si", 0.8799, 0.3482, 0.7077], ["Y", 0.5968, 0.7142, 0.7778], ["O", 0.5573, 0.5479, 0.8105], ["N", 0.7809, 0.9018, 0.8084], ["Si", 0.6885, 0.9375, 0.8328], ["Si", 0.8563, 0.9937, 0.7783], ["O", 0.6469, 0.2268, 0.7881], ["O", 0.005, 0.501, 0.9592], ["N", 0.5016, 0.9916, 0.6399], ["O", 0.5615, 0.4131, 0.6781], ["Y", 0.7304, 0.4855, 0.8723], ["N", 0.2357, 0.1984, 0.687], ["N", 0.3271, 0.155, 0.9588], ["O", 0.8401, 0.3823, 0.7411], ["O", 0.8602, 0.6335, 0.7311], ["O", 0.1755, 0.7035, 0.8892], ["Y", 0.1635, 0.5912, 0.6745], ["N", 0.7387, 0.9841, 0.9148], ["O", 0.7916, 0.9552, 0.8605], ["Y", 0.9911, 0.2008, 0.6732], ["O", 0.1288, 0.9472, 0.7194], ["N", 0.2984, 0.675, 0.7261], ["O", 0.8356, 0.172, 0.6416], ["O", 0.4345, 0.5472, 0.6969], ["Si", 0.1379, 0.1202, 0.8082], ["Y", 0.6555, 0.172, 0.6673], ["O", 0.2402, 0.2052, 0.7415], ["Y", 0.1287, 0.3217, 0.8613], ["Y", 0.8558, 0.3451, 0.9331], ["Y", 0.5523, 0.1247, 0.8654], ["Si", 0.7914, 0.4979, 0.7515], ["O", 0.2828, 0.3233, 0.8951], ["O", 0.4007, 0.1138, 0.8302], ["Si", 0.563, 0.6293, 0.8403], ["O", 0.2077, 0.3672, 0.9572], ["Si", 0.2904, 0.9918, 0.9492], ["N", 0.5319, 0.7683, 0.8358], ["Si", 0.1445, 0.1031, 0.7152], ["O", 0.1535, 0.8521, 0.9636], ["N", 0.1257, 0.9551, 0.8072], ["N", 0.8326, 0.4275, 0.684], ["N", 0.3458, 0.6889, 0.6437], ["O", 0.864, 0.5663, 0.7828], ["Y", 0.9985, 0.8087, 0.9272], ["Y", 0.352, 0.9235, 0.7016], ["O", 0.0663, 0.1189, 0.8394], ["N", 0.2833, 0.273, 0.8018], ["O", 0.6177, 0.409, 0.7537], ["O", 0.4185, 0.923, 0.8881], ["Si", 0.2182, 0.1769, 0.6512], ["O", 0.1888, 0.9256, 0.8618], ["O", 0.6758, 0.3275, 0.8374], ["O", 0.1581, 0.7779, 0.6796], ["N", 0.4082, 0.7418, 0.7846], ["O", 0.1726, 0.2996, 0.6401], ["Si", 0.8339, 0.4893, 0.6516], ["Si", 0.5264, 0.3588, 0.6455], ["O", 0.6275, 0.8181, 0.6389], ["Si", 0.4963, 0.844, 0.6513], ["O", 0.4293, 0.5141, 0.8593], ["O", 0.0449, 0.3892, 0.7016], ["N", 0.6963, 0.3485, 0.9597], ["Si", 0.4197, 0.6234, 0.7249], ["Si", 0.3531, 0.5207, 0.9488], ["Y", 0.5104, 0.3245, 0.8006], ["O", 0.7147, 0.6682, 0.854], ["O", 0.5634, 0.475, 0.9002], ["Si", 0.3169, 0.7658, 0.7577], ["O", 0.9891, 0.0836, 0.7134], ["Y", 0.624, 0.6483, 0.6676], ["N", 0.7832, 0.1683, 0.7055], ["Si", 0.3649, 0.7222, 0.8194], ["Si", 0.861, 0.0029, 0.8922], ["O", 0.5198, 0.4938, 0.6325], ["Si", 0.0221, 0.5728, 0.8816], ["Y", 0.0318, 0.5656, 0.8083], ["O", 0.5333, 0.8831, 0.6861], ["O", 0.0161, 0.4249, 0.8836], ["Y", 0.1521, 0.1687, 0.9301], ["N", 0.8369, 0.6452, 0.644], ["O", 0.6536, 0.2861, 0.8987], ["O", 0.852, 0.1603, 0.9603], ["O", 0.4248, 0.9666, 0.9559], ["N", 0.374, 0.2106, 0.637], ["N", 0.9546, 0.9789, 0.9544], ["N", 0.0668, 0.0223, 0.6428], ["Si", 0.4227, 0.4822, 0.8936], ["O", 0.9081, 0.3393, 0.8136], ["O", 0.2103, 0.9798, 0.9186], ["Y", 0.4439, 0.3422, 0.7155], ["O", 0.5014, 0.1516, 0.7082], ["O", 0.5765, 0.7504, 0.7339], ["O", 0.9302, 0.8973, 0.8933], ["O", 0.4016, 0.5052, 0.7503], ["O", 0.0202, 0.1203, 0.784], ["O", 0.912, 0.5806, 0.9048], ["Y", 0.9332, 0.874, 0.844], ["Y", 0.9904, 0.8305, 0.6726], ["N", 0.678, 0.0847, 0.8335], ["N", 0.6516, 0.8713, 0.9636], ["Y", 0.7538, 0.9431, 0.7156], ["O", 0.8538, 0.8716, 0.758], ["O", 0.1591, 0.722, 0.771], ["N", 0.3972, 0.5865, 0.9154], ["O", 0.8004, 0.8195, 0.6879], ["O", 0.9626, 0.6009, 0.8515], ["O", 0.7588, 0.0418, 0.7617], ["Y", 0.4989, 0.8287, 0.9288], ["Si", 0.7393, 0.2418, 0.8163], ["O", 0.2288, 0.5624, 0.8258], ["Y", 0.0144, 0.8026, 0.7558], ["Y", 0.5308, 0.3253, 0.9354], ["Si", 0.8013, 0.9946, 0.9488], ["O", 0.404, 0.9336, 0.748], ["O", 0.0002, 0.1601, 0.8945], ["Y", 0.2048, 0.3439, 0.7672], ["Y", 0.6309, 0.1426, 0.7444], ["Si", 0.2576, 0.9625, 0.8278], ["N", 0.3001, 0.8277, 0.8336], ["Si", 0.2739, 0.8403, 0.8702], ["N", 0.675, 0.3529, 0.6359], ["O", 0.352, 0.6536, 0.9639], ["O", 0.9852, 0.5064, 0.6377], ["O", 0.4758, 0.4874, 0.9614]]}, "definitions": "The barrier for holes is the channel's valence edge less the insulator's, and that for electrons is the insulator's conduction edge less the channel's. By our own rule, the glass's valence edge passes over one filled level for every 20 anions, which in oxides usually puts it 0.2 to 0.7 eV under the highest, and with nitrogen can put it further. Its conduction edge passes over up to as many empty levels that are spread over fewer than ten atoms.", "run_times": ["r²SCAN and HSE06 on the channel's crystal (4 atoms): 11 s on 16 vCPUs (Intel Xeon).", "melt, quench and vibrations of the glass with PET-MAD, 6 runs (111 atoms): 2,288 to 2,747 s each on 4 vCPUs (AMD EPYC).", "r²SCAN relaxation of the glass in the DFT code, 6 runs (111 atoms): 110 to 552 s each on 16 vCPUs (AMD EPYC, Intel Xeon).", "levels of the glass in the DFT code, once with HSE06 and twice with dielectric-dependent PBE0, 6 runs (111 atoms): 171 to 619 s each on 16 vCPUs (AMD EPYC, Intel Xeon).", "melt and quench of the insulator on the channel with PET-MAD, 10 runs (292 atoms): 843 to 2,122 s each on 16 vCPUs (AMD EPYC, Intel Xeon).", "r²SCAN relaxation of the stack in the DFT code, 10 runs (382 atoms): 373 to 959 s each on 16 vCPUs (AMD EPYC, Intel Xeon)."]}